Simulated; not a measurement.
{"formula": "NaLiOsCl6", "space_group": "P-31c", "property": "relaxed structure and formation energy", "method": {"name": "r²SCAN", "program": "our DFT code", "known_error": "On oxides and halides in our tests, it missed measured formation enthalpies by 0.07 eV per atom and volumes by 1% on average. Its competing phases and elements may have used any of our builds. Put on one zero, their energies agreed within 0.13 meV per atom in nine of ten, but about one magnetic run in fifty ended in another state."}, "notes": ["A learned potential took the relaxation's first steps, and DFT finished it. No distortion of lower symmetry was looked for, except any that an order of spins or orbitals brings, so the crystal may be unstable against one.", "The values with spin–orbit coupling rest on a further run, with no atom moved and the spins started along c. All the others leave it out. In our tests on six compounds, our DFT code and VASP differed by 0.01 eV per atom on average in the coupling's effect on the formation energy.", "The hull is built from a list of measured and predicted phases of these elements, in the same method. Most of those were relaxed by a learned potential and then loosely by DFT, which in a few left the potential's cell as it was.", "In our tests the cohesive energies of 22 transition metals missed by 0.4 eV per atom on average, and a compound carries its elements' errors in proportion.", "The formation energy is relative to bcc Na, bcc Li, hcp Os and Cl₂ molecules.", "Our list of phases has no other structure of this formula, so none was compared.", "Its gap is called direct or indirect in the zone of the magnetic cell, which is twice as large as the crystal's primitive cell and folds its bands.", "The magnetic orders were compared without spin–orbit coupling, which is strong on Os, and can change which is lowest.", "r²SCAN can choose the wrong magnetic order, or give one to a crystal that really has none."], "caution": "Some of these results are doubtful; see the notes after them.", "values": {"formation_energy_eV_per_atom": -1.272, "energy_above_hull_meV_per_atom": 10, "cohesive_energy_eV_per_atom": 3.33, "band_gap_eV": 0.43, "gap_is_direct": true, "least_direct_gap_eV": 0.43, "density_g_per_cm3": 3.46, "volume_Å3_per_atom": 23.1, "magnetic_order": "antiferromagnetic", "kind_of_order_is_decided_in_this_method": true, "net_moment_μB_per_formula_unit": 0.0, "formation_energy_with_spin_orbit_eV_per_atom": -1.283, "band_gap_with_spin_orbit_eV": 0.47, "dimensions_of_bonding": 3, "is_polar": false, "nearest_neighbours_Å": {"Os–Cl": 2.34, "Li–Cl": 2.54, "Na–Cl": 2.81}, "neighbours": {"Na": "6 Cl at 2.81 Å [NaCl₆ octahedron]", "Li": "6 Cl at 2.54 Å [LiCl₆ octahedron, angles 79 to 94°]", "Os": "6 Cl at 2.34 Å [OsCl₆ octahedron]", "Cl": "1 Os at 2.34 Å, 1 Li at 2.54 Å and 1 Na at 2.81 Å"}, "shortest_distances_of_other_pairs_Å": {"Li–Os": 3.65}, "lowest_mixture_of_other_formulas": [{"formula": "Na2OsCl6", "space_group": "P2_1/c", "share_of_atoms": 0.5, "formation_energy_eV_per_atom": -1.297, "structure_is_from": "Alexandria"}, {"formula": "OsCl4", "space_group": "Cmmm", "share_of_atoms": 0.278, "formation_energy_eV_per_atom": -0.625, "structure_is_from": "the Materials Project"}, {"formula": "LiCl", "space_group": "Fm-3m", "share_of_atoms": 0.222, "formation_energy_eV_per_atom": -2.071, "structure_is_from": "the Materials Project"}], "energy_above_that_mixture_meV_per_atom": 10}, "structure": {"cell": {"a": 6.329, "c": 11.988}, "sites": [["Na", "2b", 0, 0, 0], ["Li", "2c", "1/3", "2/3", 0.25], ["Os", "2d", "2/3", "1/3", 0.25], ["Cl", "12i", 0.0237, 0.3712, 0.6375]], "relaxed_in": "r²SCAN", "before_relaxation": {"source": "a calculated one from the Alexandria database", "space_group": "P-31c", "cell": {"a": 6.399, "c": 12.218}, "sites": [["Na", "2b", 0, 0, 0], ["Li", "2c", "1/3", "2/3", 0.25], ["Os", "2d", "2/3", "1/3", 0.25], ["Cl", "12i", 0.0251, 0.3736, 0.6395]]}}, "notes_on_the_results": {"notes": ["Through its 6 Cl, Na shares corners with 6 Li and 6 Os. Through its 6 Cl, Li shares edges with 3 Os, and corners with 6 Na. Through its 6 Cl, Os shares edges with 3 Li, and corners with 6 Na.", "In its magnetic order, a distortion strains the crystal by up to 0.3% and shifts atoms by up to 0.03 Å, which is averaged out in the structure that is given.", "Without a U, the gap in r²SCAN of a compound with moments on an open d shell can be several times too narrow.", "By the formula's charges, its Os has four 5d electrons, and in an octahedron spin–orbit coupling usually leaves such an ion with no moment (J = 0). So the real crystal may well have no moments on Os, and no order of them. In our tests K₂OsBr₆ and Ba₂YIrO₆ kept their moments even with the coupling, though both are really non-magnetic (Warzanowski et al., doi:10.1103/PhysRevB.108.125120, 2023; and Hammerath et al., arXiv:1707.06027, 2017)."]}, "run_times": {"relaxation_and_ground_state": ["The learned potential PET-MAD, first guess at the structure, which DFT may not use (18 atoms): 15 s on 4 vCPUs (Intel Xeon).", "Our DFT code, r²SCAN single point, 4 runs (18 atoms, spin-polarised): from 25 s (32 k-points) to 62 s (75 k-points, light settings) on 4 vCPUs (Intel Xeon), summing to 2.5 min.", "Our DFT code, r²SCAN single point, 5 runs (spin-polarised): from 11 s (18 atoms, 108 k-points, light settings) to 38 s (18 atoms, 320 k-points) on 16 vCPUs, summing to 90 s.", "Our DFT code, r²SCAN relaxation (18 atoms, 144 k-points, spin-polarised, 4 steps): 72 s on 16 vCPUs (Intel Xeon).", "Our DFT code, r²SCAN single point (18 atoms, 75 k-points, light settings): 10 s on 4 vCPUs (Intel Xeon).", "Our DFT code, r²SCAN single point, 9 runs (spin-polarised): from 8 s (18 atoms, 48 k-points, light settings) to 1.7 min (36 atoms, 54 k-points) on 16 vCPUs (Intel Xeon), summing to 6.5 min.", "Our DFT code, r²SCAN relaxation, 5 runs (spin-polarised): from 24 s (18 atoms, 108 k-points, 2 steps) to 2.9 min (36 atoms, 54 k-points, 2 steps) on 16 vCPUs (Intel Xeon), summing to 7.0 min.", "Our DFT code, r²SCAN single point with band energies, 4 runs (36 atoms, spin-polarised): from 26 s (16 k-points, bands at 12 k-points) to 1.7 min (54 k-points, bands at 109 k-points) on 16 vCPUs (Intel Xeon), summing to 4.3 min.", "Our DFT code, r²SCAN+SOC single point with band energies (36 atoms, 16 k-points, bands at 12 k-points): 2.7 min on 16 vCPUs (Intel Xeon).", "Together these used 6.4 vCPU-hours."]}}